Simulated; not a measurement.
{"formula": "Ba2Au2In", "space_group": "Cmmm", "property": "orbital make-up of the electronic states", "method": {"name": "r²SCAN, with Löwdin's projections of the states", "program": "our DFT code", "known_error": "In our tests on 61 crystals, our DFT code and VASP agreed within 0.05 eV on a centre and 1 point on a share nine times in ten, but another choice of orbitals often changes a share by 10 to 60% of itself, and typically moves a centre by 0.1 eV, or by 0.3 for an early metal's d and 0.7 for a metal's p."}, "notes": ["Our DFT code projects the states on free atoms' orbitals, made orthogonal by Löwdin's method, and our own script averages over energy, so counts and shares are approximate.", "A shell's centre is the mean energy of the middle 80% of its filled states, over all its element's atoms, and its marks are the means around their 10% and 90% points. Its count includes its share of the bonds, so a formally empty shell has one too.", "Energies are from the Fermi level, and states are counted down to −12 eV, or −17 for Ba 5p, In 5s and In 5p. A shell may have gaps between its marks, so its centre is a mean and needn't be a level. Weight in a distant band can pull a mark far out, and the centre too.", "Densities of states are of both spins, and are converged to about 5%, except beside narrow peaks and in dips. Those at the Fermi level are averaged over about 0.1 eV, so beside a steep edge they take in its tail.", "The rest of the states lies in shells that aren't named, such as most elements' outer s, or in no orbital, as between the atoms. Most metals' empty p shells aren't projected on, so their neighbours' counts and shares take in part of that weight.", "The empty d shell of Ba is projected on for the shares, and not for the counts.", "The d shell of Ba is wide enough to take in part of the neighbours' states, so its weight at the Fermi level can be too high.", "These states are calculated without spin–orbit coupling, which would split Au 5d, Ba 5p and In 5p."], "structure": {"cell": {"a": 4.666, "b": 15.745, "c": 4.322}, "sites": [["Ba", "4i", 0, 0.1295, 0], ["Au", "4j", 0, 0.3067, 0.5], ["In", "2c", 0.5, 0, 0.5]], "relaxed_in": "r²SCAN", "starting_structure": "a calculated one from the Alexandria database"}, "values": {"filled_shells": {"Ba 5p": {"electrons_per_atom": 6.0, "centre_eV": -14.03, "lower_mark_eV": -14.2, "upper_mark_eV": -13.8}, "Au 5d": {"electrons_per_atom": 9.8, "centre_eV": -4.61, "lower_mark_eV": -5.4, "upper_mark_eV": -3.7}, "In 5s": {"electrons_per_atom": 1.7, "centre_eV": -5.1, "lower_mark_eV": -6.3, "upper_mark_eV": -2.3}, "In 5p": {"electrons_per_atom": 2.6, "centre_eV": -1.39, "lower_mark_eV": -5.8, "upper_mark_eV": -0.2}}, "states_at_the_fermi_level_per_eV_per_atom": 0.63, "mean_states_per_eV_per_atom_in_ranges_from_the_fermi_level": {"−1.5 to 0 eV": 0.43, "−0.3 to 0 eV": 0.57, "0 to 0.3 eV": 0.63, "0 to 1.5 eV": 0.71}, "shares_at_the_fermi_level_percent": {"Ba 5d": 40, "In 5p": 35, "Au 5d": 3, "In 5s": 1, "the rest": 20}, "states_at_the_fermi_level_per_eV_per_atom_of_its_element": {"Ba 5d": 0.63, "Au 5d": 0.054, "In 5s": 0.037, "In 5p": 1.1}}, "ground_state": {"method": "r²SCAN", "program": "our DFT code", "energy_above_hull_meV_per_atom": 30, "magnetic_order": "none"}, "notes_on_the_results": {"notes": ["Within 1.5 eV of the Fermi level the density of states, per eV and atom and averaged over about 0.1 eV, is highest (0.81) at the upper end of that range. Within 1.5 eV of the Fermi level it is lowest (0.20) at the lower end of that range."]}, "run_times": {"this_property": ["Our DFT code, r²SCAN single point with density of states, 2 runs (5 atoms, 8×8×8 k-mesh, 15×15×15 k-mesh for the density of states): 18 s each on 16 vCPUs (AMD EPYC).", "Of these, the runs added for the analysis of the shells (methods run: r²SCAN) used 4.8 vCPU-minutes.", "Of these, the runs added for the analysis of the Fermi level (methods run: r²SCAN) used 4.8 vCPU-minutes.", "A calculation may also rest on runs that weren't added for it."]}}